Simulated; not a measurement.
{"formula": "CdAlSbTe", "space_group": "R3m", "property": "point defect", "of": {"defect": "Te on Sb's site"}, "method": {"name": "r²SCAN+rVV10 supercell at one k-point, searched from several starting structures in PBEsol, corrected for its size, and set against HSE06's band edges", "program": "VASP 6.6.1, with our DFT code for the band edges and the permittivity, and pydefect 0.10.1 for the correction", "known_error": "This sort of defect wasn't checked systematically, but donors' levels deeper than 0.1 eV were 0.4 eV from measured ones on average, and anion vacancies' 0.6 eV; formation energies were 0.5 eV off for Schottky and Frenkel pairs, nearly all in halides, and a like calculation of neutral oxygen vacancies was 0.8 eV off."}, "notes": ["Charges from +1 to −1 were calculated, in a supercell of 48 atoms whose images lie 11.8 Å apart. There, at one mean-value k-point, away from Γ, VASP relaxed 13 defect structures with PBEsol, and then, with r²SCAN+rVV10, the best at each charge that the defect held. A relaxation stops, often at its first step in the second functional, once it is predicted to gain under 4 meV more in the first or 8 meV in the second, and that gain is counted. One that runs out of steps may have up to 50 meV left. The size correction (after Kumagai and Oba) uses a static permittivity of 11.0 to 11.6 by axis.", "Only the nearest neighbours are listed, so longer bonds may be left out.", "The remaining notes are on the crystal's structure and ground state.", "The gap in r²SCAN+rVV10 is typically 20 to 30% too narrow, by our tests.", "With spin–orbit coupling a gap in r²SCAN+rVV10 is usually too narrow, so it needn't be nearer the real one than the gap without."], "structure": {"cell": {"a": 4.44, "c": 22.177}, "sites": [["Cd", "3a", 0, 0, 0], ["Al", "3a", 0, 0, 0.4946], ["Sb", "3a", 0, 0, 0.1249], ["Te", "3a", 0, 0, 0.614]], "relaxed_in": "r²SCAN+rVV10", "starting_structure": "a calculated one from the Materials Project"}, "values": {"host_band_gap_eV": 1.78, "stable_charges": [1, 0], "transition_levels": [{"charges": "+1/0", "above_valence_band_eV": 1.76, "below_conduction_band_eV": 0.01, "kind": "shallow donor"}], "formation_energy_with_fermi_level_at_valence_band_top_eV": {"+1": -0.46, "0": 1.31, "-1": 3.19}, "formation_energy_with_fermi_level_in_mid_gap_eV": 0.43, "growth_for_these_energies": {"favours_the_defect": "most", "chemical_potentials_from_elements_at_0_K_eV": {"Te": -0.95, "Sb": -0.47}, "in_equilibrium_with": ["the phases into which the crystal would decompose, in its place", "elemental Al", "solid AlSb from the Materials Project", "solid CdTe from the Materials Project", "solid CdAl₂Te₄ from the Materials Project"]}, "opposite_growth": {"chemical_potentials_from_elements_at_0_K_eV": {"Te": -0.87, "Sb": 0.0}, "in_equilibrium_with": ["the phases into which the crystal would decompose, in its place", "solid CdTe from the Materials Project", "solid CdSb from the Materials Project"], "adds_to_formation_energy_eV": 0.4}}, "ground_state": {"method": "r²SCAN+rVV10", "program": "our DFT code", "energy_above_hull_meV_per_atom": 15, "magnetic_order": "none"}, "notes_on_the_results": {"notes": ["Aligned by the mean electrostatic potential, HSE06's valence-band top lies 0.21 eV below r²SCAN+rVV10's, and its conduction-band bottom 0.08 eV above r²SCAN+rVV10's, whose gap is 1.49 eV with the supercell's settings. These values leave out spin–orbit coupling, which narrows the ground state's gap by 0.23 eV. Unless it is said below, a deep level stays put while those edges move, so its depth changes by that edge's shift.", "The level (+1/0) is shallow: no deeper state of its electron was found by a search that began in PBEsol, and a hydrogen-like model with a calculated band mass of 0.12 free-electron masses binds it by roughly 0.013 eV. No negative state was found to be stable in the gap (though the crossing (+1/−1) lies only 0.04 eV inside the conduction band).", "At a charge of +1, it has 3 Al at 2.78 Å and 1 Cd at 2.90 Å, where Sb had 3 Al at 2.69 Å and 1 Cd at 2.77 Å.", "At a charge of −1 it or the atoms near it can rearrange, but the best such structure that was found misses being stable by 0.10 eV where it comes nearest: it has 2 Al at 2.68 to 2.72 Å and 1 Cd at 2.83 Å, where Sb had 3 Al at 2.69 Å and 1 Cd at 2.77 Å (of which 1 Al is now 4.38 Å away), and one Al atom has moved 1.8 Å away from the defect's site.", "These energies put the crystal 15 meV per atom above its competing phases of other formulas, which is within the functional's error, so it is taken as level with them, which narrows the chemical potentials' range or fixes them.", "With the Fermi level less than 0.46 eV above the valence-band top its energy is below zero, so it would form until it had pushed the Fermi level back."]}, "run_times": {"this_property": ["Our DFT code, r²SCAN single point, 2 runs (4 atoms): 2 s (75 k-points) and 7 s (338 k-points) on 4 vCPUs.", "Our DFT code, r²SCAN single point with band energies, 3 runs (4 atoms): from 3 s (75 k-points, bands at 3 k-points) to 14 s (196 k-points, bands at 4 k-points) on 4 vCPUs (AMD EPYC), summing to 23 s.", "Our DFT code, HSE06 single point with band energies (4 atoms, 75 k-points, bands at 1 k-point): 25 s on 16 vCPUs (AMD EPYC).", "Our DFT code, r²SCAN DFPT Γ-point phonons, permittivity and Born charges with their ground state (4 atoms, 108 k-points, 432-point k-mesh for the density and further k-points of its own for the field's response): 3.5 min on 4 vCPUs (Intel Xeon).", "pydefect, finite-size charge corrections, 13 runs: 2 s each on 4 vCPUs, summing to 26 s.", "Its runs, timed or not, include those on the perfect crystal, and any on an element, but not those behind its hull of competing phases."]}}